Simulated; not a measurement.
{"property": "binding of a point defect to a dislocation", "host": "C", "host_structure": "diamond-cubic", "dislocation": "perfect 60° dislocation", "burgers_vector": "1/2⟨110⟩, 2.52 Å long", "line": "⟨110⟩", "glide_plane": "{111}", "form": "glide set, with a 5/7 ring and its core atoms paired along the line (rings as seen along the line)", "defect": "Al in place of C", "series": ["Substitutes for C, and its vacancy, at the perfect 60° dislocation (glide set) in diamond, by defect", "Al in place of C at the dislocations of diamond, by dislocation", "Substitutional Al at the perfect 60° dislocation (glide set) in diamond-cubic elements, by host"], "definition": "The defect's energy in the perfect crystal less that at its best place found at the core, each over the same cell without it, so that a positive value means attraction. The defect is defined by the atoms added and removed, and may take any shape. The main value has the Fermi level at the middle of each method's own gap, and on each side the charge that HSE06 makes stable there, among those found. The cores' own bands keep their filling.", "cell": "A periodic cell of 576 atoms, 10.1 Å long along the line, has two straight dislocations of opposite sign. Each lies 12 Å from the nearest other, and the cell was strained to cancel its mean stress, except along the line. They were begun undissociated, and the cell is too small for widely split partials. One dislocation takes the defect.", "method": "Plane-wave PAW DFT in our DFT code, at 0 K, with no vibrations or spin–orbit coupling. Every run has a cutoff of 330 eV (the middle of its fade, and below the program's default for many elements) and Gaussian smearing of 0.01 eV. r²SCAN relaxed the structures, at its own lattice. The values in HSE06 and a dielectric-dependent r²SCAN hybrid (17.3% exact exchange, which is 1/ε∞ in r²SCAN) are single points on those. Each supercell's energy follows our DFT code's search for lower electronic states, magnetic ones included. The reference is a perfect supercell of 576 atoms with the same length along the line. Forces are under 0.02 eV/Å, at the k-point (¼, ¼, ¼). Charged cells have Kumagai and Oba's correction, with r²SCAN's static permittivity (a mean of 5.8), and the two cells are aligned by the potential at the atoms farthest from the cores. A charge counts only where our own test finds its carriers bound to the defect, and not spread through the cell or along a core. A carrier that only a hybrid's own relaxation would trap is missed.", "search": "At the core the learned potential PET-MAD made 79 relaxations, from unlike sites and from random leaps. At each charge of the main search another learned potential relaxed 59 starts. DFT relaxed 9 structures: the lowest of those and some sites picked for their strain or bonding, and at other charges its own lowest. The perfect crystal was searched likewise, with 7 in DFT.", "known_errors": "This kind of calculation missed its small check against measurements. In Si, r²SCAN binds neutral O 44% and neutral B 90% more strongly than measured, and neutral Au 53% more weakly, though measurements average over sites. A weaker check of sites, mostly against images of nitride alloys, passed with 9 of 10: in eight cases in GaN, AlN and diamond (four from one experiment) r²SCAN puts the solute on the observed side of the core, as its size alone would, and in GaN it picks the dislocation that gathers more Al, but not the one that gathers more Mg. Binding energies in other hosts, and the charge levels, are unchecked. In 15 repeats, a cell with 1.8 times the atoms changed r²SCAN's binding by 0.025 eV (3%) on average, and by up to 0.08 eV (20%) for a charged dopant in GaAs. In 5, a longer line changed it by 0.016 eV (1%) on average. In 29 random cases, two searches from different seeds, one twice as wide and neither with exchanges of atoms, gave main values within 0.05 eV in 25. For a vacancy and an interstitial in SiC they differed by 0.6 and 0.7 eV (19 and 66%). In 6 cases the energy at some charge differed by over 0.1 eV, so the other charges and the levels are less sure. On 67 bindings in 14 semiconductors, r²SCAN in VASP differed by 0.024 eV (2%) on average, and at most by 0.18 eV (43%), for Cu in InP. That leaves out five in which VASP ended in another spin state, and those in which it gave no value. In 58 tests of r²SCAN, PBEsol and RPBE on small cells, these settings gave forces within 0.5% of those at 600 eV with the default cores.", "charge": {"at_the_core": -1, "in_the_perfect_crystal": -1}, "binding_energy_eV": {"r²SCAN": 5.4, "HSE06": 5.43, "dielectric-dependent r²SCAN hybrid": 5.51}, "agreement": "All find attraction. They span 0.11 eV, or 2% of their mean size.", "by_charge": {"+3": {"r²SCAN at the core": "not calculated", "r²SCAN in the perfect crystal": "leaves holes in a band"}, "+2": {"r²SCAN at the core": "not calculated", "r²SCAN in the perfect crystal": "leaves holes in a band"}, "+1": {"r²SCAN at the core": "leaves holes in a band", "r²SCAN in the perfect crystal": "4 C at 1.77–1.80 Å, 2.0 μB"}, "0": {"r²SCAN at the core": "4 C at 1.88–1.92 Å, 1.0 μB", "r²SCAN in the perfect crystal": "4 C at 1.77–1.81 Å, 1.0 μB", "binding_eV": {"r²SCAN": 5.52, "HSE06": 5.63}}, "−1": {"r²SCAN at the core": "4 C at 1.83–1.90 Å, 0.0 μB", "r²SCAN in the perfect crystal": "4 C at 1.77 Å, 0.0 μB", "binding_eV": {"r²SCAN": 5.4, "HSE06": 5.43}}}, "charge_levels": {"about": "Transitions between the charges that count, in eV above the perfect crystal's valence edge, so with no shallow, hydrogen-like ones. HSE06 has only the charges that r²SCAN makes stable, or nearly so, in or near its gap, at the core or in the crystal. The core's are given only within the window in which the clean core stays neutral, as judged by the clean array's bands and by opening a bond to trap two carriers. Here it's narrowed by a deeper trap, which separate runs found by relaxing a guest's charged form without the guest.", "r²SCAN": {"crystal's_gap": 4.38, "in_the_perfect_crystal": {"0/−1": 0.64}, "window": [0.06, 3.38], "at_the_core": {"0/−1": 0.75}, "binding_eV_with_the_Fermi_level_at_the_window's_ends": [5.52, 5.4]}, "HSE06": {"crystal's_gap": 5.29, "in_the_perfect_crystal": {"+1/0": 0.08, "0/−1": 0.92}, "window": [0.05, 4.2], "at_the_core": {"0/−1": 1.12}, "binding_eV_with_the_Fermi_level_at_the_window's_ends": [5.59, 5.43]}}, "by_place": {"about": "r²SCAN's binding at each unlike place that it relaxed, with the charge −1 there and in the perfect crystal.", "columns": ["x from the core's middle (Å)", "y", "the clean site's volume (% over the crystal's)", "nearest atoms", "binding (eV)"], "rows": [[-0.4, -1.6, 23.7, "4 C at 1.83–1.90 Å", 5.4], [-0.4, -1.6, 22.0, "4 C at 1.82–1.91 Å", 5.26], [1.1, -1.2, 16.9, "4 C at 1.83–1.89 Å", 4.06], [-5.1, 7.0, -0.2, "4 C at 1.77 Å", -0.03, "between the dislocations"], [-1.3, 2.9, -11.4, "5 C at 1.72–2.14 Å", -1.97]]}, "structures_in_r²SCAN": {"about": "Of the main states. Atoms are given in Å from the guest, with z along the line, and at the core y normal to {111}. The crystal's nearest neighbours are 1.54 Å apart. A Löwdin charge depends on its basis, and suits only a comparison of the two places.", "clean_core": {"period_ang": 5.03, "in_5.03_ang_of_line": {"rings_of_3_4_5_or_7_atoms": {"5": 5, "7": 6}, "atoms_without_their_four_usual_neighbours": {}}, "shortest_and_longest_bonds_ang": {"C–C": [1.45, 1.84]}, "least_and_greatest_bond_angle_deg": [93, 139]}, "at_the_core": {"ang_from_the_core's_middle": 1.6, "side": "away from the extra half-plane (stretched)", "clean_site's_Voronoi_volume_percent_over_the_crystal's": 23.7, "clean_site's_neighbours": {"C": 4}, "electron's_potential_energy_at_the_clean_site_over_the_far_atoms'_eV": -0.64, "nearest_atoms": "4 C at 1.83–1.90 Å", "ang_off_its_site": 0.15, "host_atoms_that_moved_over_0.3_bonds": 0, "Lowdin_charge_e": 0.96, "moment_added_to_the_cell_muB": 0.0, "charge_correction_eV": 0.19, "atoms": ["Al 0.00 0.00 0.00", "C -1.11 0.44 1.38", "C -1.12 0.49 -1.42", "C -0.05 -1.89 0.09", "C 1.83 0.47 0.25", "C -0.22 -0.08 -2.50", "C -0.19 -0.09 2.58", "C 2.40 -0.16 -1.03", "C -1.30 1.92 1.22", "C 0.70 -2.31 -1.14", "C 0.70 -2.30 1.37"]}, "in_the_perfect_crystal": {"nearest_atoms": "4 C at 1.77 Å", "ang_off_its_site": 0.0, "host_atoms_that_moved_over_0.3_bonds": 0, "Lowdin_charge_e": 1.05, "moment_added_to_the_cell_muB": 0.0, "charge_correction_eV": 0.2, "atoms": ["Al 0.00 0.00 0.00", "C 0.84 -0.59 1.44", "C 0.84 -0.59 -1.44", "C -1.67 -0.59 0.00", "C 0.00 1.77 0.00", "C 0.02 -0.02 2.56", "C 0.02 -0.02 -2.56", "C -2.23 -0.02 1.27", "C -2.23 -0.02 -1.27", "C -0.73 2.11 1.27", "C -0.73 2.11 -1.27", "C 1.47 2.11 0.00", "C -1.50 -2.08 0.00", "C 2.22 -0.02 1.30", "C 2.22 -0.02 -1.30", "C 0.75 -2.09 1.30", "C 0.75 -2.09 -1.30"]}}, "run_times": ["r²SCAN relaxation of the host alone in the dipole's cell, with a search for lower electronic states, in our DFT code (576 atoms): 324 s on 8 vCPUs (AMD EPYC).", "a search of a defect's sites and shapes, with the learned potential PET-MAD, 2 runs (576 atoms): 275 to 657 s each on 16 vCPUs (AMD EPYC, Intel Xeon).", "r²SCAN relaxation of the defect in the dipole's cell, with a search for lower electronic states, in our DFT code, 9 runs (576 atoms): 15 to 69 s each on one H100.", "relaxations with a learned potential, and not DFT, 8 runs (576 atoms): 7 to 18 s each on one shared H100.", "HSE06 single point of the defect in the dipole's cell, with a search for lower electronic states, in our DFT code, 2 runs (576 atoms): 22 to 25 s each on one H100.", "HSE06 single point of the host alone in the dipole's cell, with a search for lower electronic states, in our DFT code (576 atoms): 25 s on one H200.", "r²SCAN relaxation of carriers that the clean core traps, in the dipole's cell, with a search for lower electronic states, in our DFT code, 2 runs (576 atoms): 323 to 1,879 s each on 8 vCPUs (AMD EPYC).", "dielectric-dependent r²SCAN hybrid single point of the defect in the dipole's cell, with a search for lower electronic states, in our DFT code (576 atoms): 29 s on one H100.", "dielectric-dependent r²SCAN hybrid single point of the host alone in the dipole's cell, with a search for lower electronic states, in our DFT code (576 atoms): 32 s on one H200.", "r²SCAN relaxation of the host alone in the perfect supercell, with a search for lower electronic states, in our DFT code (576 atoms): 261 s on 8 vCPUs (AMD EPYC).", "r²SCAN relaxation of the defect in the perfect supercell, with a search for lower electronic states, in our DFT code, 3 runs (576 atoms): 409 to 3,984 s each on 8 vCPUs (AMD EPYC).", "r²SCAN relaxation of the defect in the perfect supercell, with a search for lower electronic states, in our DFT code, 4 runs (576 atoms): 15 to 99 s each on one H100.", "HSE06 single point of the defect in the perfect supercell, with a search for lower electronic states, in our DFT code, 3 runs (576 atoms): 22 to 104 s each on one H100.", "HSE06 single point of the host alone in the perfect supercell, with a search for lower electronic states, in our DFT code (576 atoms): 25 s on one H200.", "dielectric-dependent r²SCAN hybrid single point of the defect in the perfect supercell, with a search for lower electronic states, in our DFT code (576 atoms): 28 s on one H100.", "dielectric-dependent r²SCAN hybrid single point of the host alone in the perfect supercell, with a search for lower electronic states, in our DFT code (576 atoms): 42 s on one H200."]}